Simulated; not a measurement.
{"formula": "CsTlHg2Se4", "space_group": "I222", "property": "band gap", "method": {"name": "HSE06, without phonons or spin–orbit coupling, but for the values that name the coupling", "program": "dft", "known_error": "In our tests on 150 semiconductors to which it gave 1 to 4 eV, HSE06 missed the measured gap by 0.3 eV on average, and was up to about 1 eV too narrow in ionic ones."}, "notes": ["HSE06's band edges were sought on its k-mesh, at points where the ground state's bands lie at or near their edges, and where its own levels pointed to a narrower gap. So a place that symmetry doesn't fix is usually taken from those bands, and is only rough.", "The change that spin–orbit coupling makes to the gap is from HSE06 made self-consistent with it.", "In our tests on 16 gaps under 4 eV, HSE06 with the coupling was 0.2 eV narrower than measured on average, and it can be 1 eV narrower in an ionic crystal.", "Coordinates of k are in the reciprocal axes of the conventional cell."], "structure": {"cell": {"a": 6.952, "b": 8.431, "c": 9.127}, "sites": [["Cs", "2a", 0, 0, 0], ["Tl", "2c", 0, 0, 0.5], ["Hg", "4j", 0, 0.5, 0.1773], ["Se", "8k", 0.2218, 0.1822, 0.329]], "relaxed_in": "r²SCAN+rVV10", "starting_structure": "a calculated one from the Alexandria database"}, "values": {"band_gap_eV": 2.04, "gap_type": "indirect", "valence_top_at": "near k = (0.44, 0, 0.02)", "conduction_bottom_at": "Γ", "least_direct_gap_eV": 2.08, "least_direct_gap_at": "Γ", "band_gap_with_spin_orbit_eV": 1.96, "least_direct_gap_with_spin_orbit_eV": 2.03}, "ground_state": {"method": "r²SCAN+rVV10", "program": "dft", "energy_above_hull_meV_per_atom": 15, "band_gap_eV": 1.48, "band_gap_with_spin_orbit_eV": 1.42, "magnetic_order": "none"}, "run_times": {"this_property": ["HSE06 single point with band energies, 2 runs (8 atoms, bands at 1 k-point): 12 s (4×4×4 k-mesh) and 13 s (16 k-points) on 16 vCPUs.", "HSE06+SOC single point with band energies (8 atoms, 16 k-points, bands at 1 k-point): 98 s on 16 vCPUs (Intel Xeon).", "Together these used 33 vCPU-minutes."]}}